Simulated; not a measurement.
{"formula": "La5Ir4Sn10", "space_group": "P4/mbm", "property": "orbital make-up of the electronic states", "method": {"name": "r²SCAN, with Löwdin's projections of the states", "program": "our DFT code", "known_error": "In our tests on 61 crystals, our DFT code and VASP agreed within 0.05 eV on a centre and 1 point on a share nine times in ten, but another choice of orbitals often changes a share by 10 to 60% of itself, and typically moves a centre by 0.1 eV, or by 0.3 for an early metal's d and 0.7 for a metal's p."}, "notes": ["Our DFT code projects the states on free atoms' orbitals, made orthogonal by Löwdin's method, and our own script averages over energy, so counts and shares are approximate.", "A shell's centre is the mean energy of the middle 80% of its filled states, over all its element's atoms, and its marks are the means around their 10% and 90% points. Its count includes its share of the bonds, so a formally empty shell has one too.", "Energies are from the Fermi level, and states are counted down to −12 eV, or −17 for La 5d, Sn 5s and Sn 5p. A shell may have gaps between its marks, so its centre is a mean and needn't be a level. Weight in a distant band can pull a mark far out, and the centre too.", "Densities of states are of both spins, and are converged to about 5%, except beside narrow peaks and in dips. Those at the Fermi level are averaged over about 0.1 eV, so beside a steep edge they take in its tail.", "The rest of the states lies in shells that aren't named, such as most elements' outer s, or in no orbital, as between the atoms. Most metals' empty p shells aren't projected on, so their neighbours' counts and shares take in part of that weight.", "The d shell of La is wide enough to take in part of the neighbours' states, so its weight in the filled states and at the Fermi level can be too high.", "The f shell of La is empty in the free atom, so its count is mixed in from other states, and its weight in the filled states and at the Fermi level depends much on the projection.", "These states are calculated without spin–orbit coupling, which would split Ir 5d and Sn 5p."], "values": {"filled_shells": {"La 5d": {"electrons_per_atom": 2.2, "centre_eV": -2.32, "lower_mark_eV": -7.2, "upper_mark_eV": -0.4}, "La 4f": {"electrons_per_atom": 0.2, "centre_eV": -1.51, "lower_mark_eV": -4.6, "upper_mark_eV": -0.2}, "Ir 5d": {"electrons_per_atom": 8.1, "centre_eV": -2.54, "lower_mark_eV": -4.2, "upper_mark_eV": -0.9}, "Sn 5s": {"electrons_per_atom": 1.4, "centre_eV": -7.51, "lower_mark_eV": -9.3, "upper_mark_eV": -3.3}, "Sn 5p": {"electrons_per_atom": 2.6, "centre_eV": -2.77, "lower_mark_eV": -6.4, "upper_mark_eV": -0.6}}, "states_at_the_fermi_level_per_eV_per_atom": 0.46, "mean_states_per_eV_per_atom_in_ranges_from_the_fermi_level": {"−1.5 to 0 eV": 0.73, "−0.3 to 0 eV": 0.49, "0 to 0.3 eV": 0.42, "0 to 1.5 eV": 0.4}, "shares_at_the_fermi_level_percent": {"Sn 5p": 33, "La 5d": 30, "Ir 5d": 21, "La 4f": 6, "Sn 5s": 4, "the rest": 6}, "states_at_the_fermi_level_per_eV_per_atom_of_its_element": {"La 5d": 0.53, "La 4f": 0.098, "Ir 5d": 0.46, "Sn 5s": 0.035, "Sn 5p": 0.29}}, "structure": {"cell": {"a": 14.196, "c": 4.719}, "sites": [["La", "2a", 0, 0, 0], ["La", "4h", 0.1109, 0.6109, 0.5], ["La", "4h", 0.3229, 0.8229, 0.5], ["Ir", "8i", 0.0272, 0.2453, 0], ["Sn", "4g", 0.4295, 0.9295, 0], ["Sn", "8i", 0.1546, 0.8015, 0], ["Sn", "8j", 0.0018, 0.1636, 0.5]], "relaxed_in": "r²SCAN", "starting_structure": "a calculated one from the Materials Project"}, "ground_state": {"method": "r²SCAN", "program": "our DFT code", "energy_above_hull_meV_per_atom": 12, "magnetic_order": "none"}, "notes_on_the_results": {"notes": ["Within 1.5 eV of the Fermi level the density of states, per eV and atom and averaged over about 0.1 eV, is highest (0.87) at −1.00 eV. Within 1.5 eV of the Fermi level it is lowest (0.21) at +0.60 eV."]}, "run_times": {"this_property": ["Our DFT code, r²SCAN single point with density of states (38 atoms, 72 k-points, 350-point k-mesh for the density of states): 4.4 min on 16 vCPUs (AMD EPYC)."]}}